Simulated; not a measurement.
{"material": "amorphous Mg₀.₆Si₀.₄O₁.₀₂N₀.₂₅ on GaN", "family": "amorphous insulators on GaN and silicon carbide", "design": {"channel": "GaN", "host": "Mg", "guest": "Si", "share": 0.4, "nitrogen": 0.2}, "what": "one cell of amorphous Mg₀.₆Si₀.₄O₁.₀₂N₀.₂₅", "formula": "Mg33N14O56Si22", "method": "Quenched from the melt with the learned potential PET-MAD, which also gave the vibrations, and relaxed with its cell in r²SCAN (our DFT code). The gap with vibrations is from one snapshot, so its difference from the gap at rest is noisy. A gap is at Γ. It passes over one filled level for every 20 anions, and up to as many empty ones that are spread over fewer than ten atoms. The optical permittivity is from r²SCAN in VASP.", "check_against_measurements": {"summary": "Barriers for holes were compared with 18 photoemission values from three groups, mostly of simple oxides on GaN. A change of insulator within one group's values was 0.63 eV off, against 1.03 eV for predicting no change, but among the metal oxides alone it was hardly better than predicting no change. Barriers for electrons failed the same check (1.6 eV off, no better than no change), and oxynitrides, the interface's own dipole and the other properties are unchecked.", "properties": {"barrier for holes": {"bar": "missed, with an error in a change of 0.63 eV, where 0.5 was allowed and predicting no change gives 1.03", "least_change_taken_as_resolved": "0.65 eV"}}, "failed": {"barrier for electrons": "an error in a change of 1.63 eV, against a bar of 0.50 and 1.60 for predicting no change"}}, "known_limit": "Against 12 measured cases on GaN and SiC, ten of this method's conduction edges were within about 0.8 eV, as often high as low. MgO's was about 3 eV too low, and that of an oxide of Al and Ti 1.5 eV too high. So a change in the barrier for electrons between insulators was no better than predicting none.", "caveats": ["By our own rule, a cell is partly crystallised if its cations' strongest Bragg peak is over half a perfect crystal's. Glassy ones have 0.15 to 0.4 of it, and some lie between.", "The hybrid's gaps of these glasses can miss those of real films by about 2 eV either way. Silica's is 9.9 eV against a measured 8.9 (Afanas'ev and Stesmans, 2000), and MgO's barriers on GaN are 2.3 eV for holes and 0.1 for electrons, against a measured 1.2 and 2.8 (Supardan and colleagues, 2019)."], "quench_ps": 13.8, "partly_crystallised": false, "density_g_cm3": 2.817, "optical_permittivity_zz": 2.823, "gap_ev": {"r2scan": 3.745, "hse06": 4.645, "dielectric_dependent_pbe0": 6.301, "dielectric_dependent_pbe0_with_vibrations": 6.149}, "cations": {"Mg": {"anions_around": 4.818, "median_bond_angstrom": 2.066}, "Si": {"anions_around": 4.045, "median_bond_angstrom": 1.669}}, "largest_force_left_ev_angstrom": 0.037, "structure_from_learned_potential": {"lattice_angstrom": [[11.409, 0.0, 0.0], [0.0, 11.409, 0.0], [0.0, 0.0, 11.409]], "sites_fractional": [["O", 0.8199, 0.9765, 0.5497], ["O", 0.1892, 0.5371, 0.1088], ["O", 0.6178, 0.5631, 0.4458], ["O", 0.2569, 0.2981, 0.3281], ["Mg", 0.4359, 0.9513, 0.4668], ["Si", 0.012, 0.2792, 0.1395], ["Mg", 0.8666, 0.0239, 0.1352], ["Mg", 0.9378, 0.8282, 0.9267], ["O", 0.3513, 0.3755, 0.0427], ["O", 0.8783, 0.755, 0.2366], ["Si", 0.3052, 0.5094, 0.0305], ["Si", 0.6993, 0.2941, 0.5892], ["Si", 0.7729, 0.2523, 0.0776], ["O", 0.0788, 0.6926, 0.6379], ["O", 0.9091, 0.816, 0.7428], ["O", 0.213, 0.1411, 0.6748], ["O", 0.1586, 0.4609, 0.4462], ["Mg", 0.3974, 0.6168, 0.8366], ["Mg", 0.2697, 0.6398, 0.2239], ["Mg", 0.3709, 0.9823, 0.1714], ["O", 0.2572, 0.5361, 0.8977], ["Si", 0.8546, 0.0905, 0.8679], ["Mg", 0.8855, 0.4781, 0.9625], ["Mg", 0.1332, 0.8234, 0.5283], ["N", 0.21, 0.9846, 0.063], ["Mg", 0.1199, 0.827, 0.1607], ["Mg", 0.1093, 0.6157, 0.9551], ["Mg", 0.5733, 0.1269, 0.2833], ["O", 0.4915, 0.475, 0.8106], ["O", 0.0053, 0.4041, 0.6578], ["O", 0.2839, 0.9076, 0.5499], ["N", 0.7823, 0.7726, 0.0092], ["O", 0.2494, 0.6741, 0.4781], ["Mg", 0.9488, 0.9904, 0.6707], ["O", 0.0442, 0.3545, 0.2711], ["Si", 0.3294, 0.1478, 0.7576], ["O", 0.9789, 0.6157, 0.8457], ["O", 0.7643, 0.2024, 0.4988], ["Mg", 0.5041, 0.3189, 0.1166], ["Si", 0.4068, 0.7596, 0.0657], ["O", 0.3469, 0.1186, 0.4519], ["N", 0.4065, 0.6114, 0.0675], ["O", 0.3529, 0.5296, 0.3232], ["Mg", 0.5572, 0.6412, 0.1979], ["Mg", 0.6054, 0.1126, 0.0146], ["Mg", 0.9357, 0.9632, 0.4115], ["Mg", 0.0661, 0.2379, 0.6545], ["O", 0.3148, 0.7993, 0.1751], ["Si", 0.7082, 0.4538, 0.1866], ["O", 0.3959, 0.1765, 0.1828], ["O", 0.9361, 0.5811, 0.3977], ["O", 0.2768, 0.2016, 0.8808], ["O", 0.4785, 0.2555, 0.359], ["O", 0.0852, 0.2377, 0.4792], ["Si", 0.369, 0.6746, 0.5722], ["O", 0.4858, 0.9817, 0.3001], ["N", 0.3567, 0.8296, 0.9358], ["Si", 0.132, 0.3274, 0.384], ["Mg", 0.4724, 0.4157, 0.6573], ["O", 0.5763, 0.3436, 0.5392], ["Mg", 0.781, 0.5146, 0.4386], ["Mg", 0.4102, 0.3386, 0.8764], ["Si", 0.2055, 0.8803, 0.9537], ["O", 0.3549, 0.7206, 0.704], ["O", 0.9705, 0.1347, 0.7819], ["O", 0.6973, 0.9729, 0.0936], ["O", 0.4568, 0.0286, 0.022], ["Mg", 0.0399, 0.5481, 0.5442], ["O", 0.6166, 0.7522, 0.3308], ["O", 0.9977, 0.8051, 0.4227], ["O", 0.6524, 0.212, 0.1569], ["N", 0.4202, 0.0244, 0.7793], ["N", 0.7457, 0.0424, 0.3362], ["O", 0.7888, 0.4077, 0.5834], ["Si", 0.3453, 0.1848, 0.3211], ["O", 0.0527, 0.9883, 0.54], ["N", 0.1021, 0.7838, 0.9915], ["O", 0.8823, 0.5916, 0.6467], ["Mg", 0.1079, 0.0927, 0.9118], ["Mg", 0.6744, 0.3334, 0.8724], ["O", 0.4709, 0.7485, 0.5032], ["O", 0.1762, 0.9458, 0.8286], ["Mg", 0.6042, 0.0805, 0.7264], ["O", 0.7275, 0.5984, 0.1766], ["O", 0.5662, 0.455, 0.2132], ["N", 0.5469, 0.7958, 0.1009], ["O", 0.7689, 0.4005, 0.3061], ["Si", 0.8283, 0.6862, 0.1183], ["Mg", 0.0401, 0.5113, 0.1813], ["Mg", 0.6303, 0.9012, 0.2549], ["O", 0.5375, 0.2598, 0.9528], ["Si", 0.9666, 0.685, 0.7234], ["Mg", 0.2002, 0.0647, 0.5176], ["Mg", 0.3048, 0.8908, 0.7177], ["Mg", 0.8011, 0.2246, 0.3221], ["O", 0.9311, 0.0053, 0.9595], ["O", 0.7745, 0.0129, 0.7754], ["N", 0.1161, 0.1864, 0.0982], ["Si", 0.9733, 0.7029, 0.333], ["Mg", 0.2893, 0.2077, 0.0505], ["O", 0.6764, 0.2439, 0.7172], ["N", 0.7701, 0.1829, 0.9457], ["Mg", 0.7517, 0.8637, 0.6663], ["N", 0.7487, 0.3977, 0.0563], ["N", 0.5845, 0.0473, 0.5484], ["Si", 0.1379, 0.0582, 0.1698], ["Si", 0.4515, 0.9493, 0.9057], ["O", 0.8171, 0.426, 0.8139], ["Mg", 0.4763, 0.1965, 0.5297], ["Si", 0.8764, 0.4531, 0.6914], ["O", 0.4152, 0.2501, 0.699], ["O", 0.9333, 0.6, 0.0791], ["Si", 0.7171, 0.0539, 0.4828], ["Si", 0.286, 0.5333, 0.4463], ["O", 0.0245, 0.9788, 0.219], ["O", 0.0036, 0.3892, 0.0524], ["Mg", 0.5127, 0.4322, 0.3852], ["Si", 0.6566, 0.8531, 0.0195], ["Si", 0.6064, 0.7049, 0.4633], ["O", 0.5913, 0.8992, 0.8925], ["N", 0.8846, 0.2071, 0.1662], ["O", 0.0946, 0.6768, 0.2593], ["O", 0.2306, 0.0709, 0.2811], ["O", 0.6929, 0.7509, 0.5618], ["N", 0.3806, 0.5229, 0.5577]]}, "structure_after_r2scan": {"lattice_angstrom": [[11.334, 0.022, 0.007], [0.022, 11.504, 0.199], [0.007, 0.199, 11.361]], "sites_fractional": [["O", 0.818, 0.9697, 0.5501], ["O", 0.1926, 0.5392, 0.1074], ["O", 0.6134, 0.5606, 0.4449], ["O", 0.2562, 0.296, 0.3278], ["Mg", 0.4357, 0.9506, 0.4702], ["Si", 0.0141, 0.2812, 0.1372], ["Mg", 0.8655, 0.029, 0.1361], ["Mg", 0.9376, 0.8355, 0.9256], ["O", 0.3526, 0.3774, 0.0426], ["O", 0.8805, 0.7541, 0.2328], ["Si", 0.3093, 0.5114, 0.0295], ["Si", 0.7016, 0.291, 0.5869], ["Si", 0.7725, 0.255, 0.075], ["O", 0.0781, 0.6913, 0.6421], ["O", 0.906, 0.8102, 0.7457], ["O", 0.2112, 0.1442, 0.6735], ["O", 0.1593, 0.4587, 0.4457], ["Mg", 0.4103, 0.6067, 0.8314], ["Mg", 0.2693, 0.6376, 0.2245], ["Mg", 0.37, 0.9789, 0.1736], ["O", 0.2639, 0.5368, 0.8942], ["Si", 0.8555, 0.0963, 0.868], ["Mg", 0.8869, 0.4814, 0.9579], ["Mg", 0.1304, 0.8233, 0.5315], ["N", 0.2052, 0.9808, 0.0677], ["Mg", 0.1147, 0.8266, 0.1597], ["Mg", 0.1137, 0.6177, 0.951], ["Mg", 0.5738, 0.1252, 0.285], ["O", 0.507, 0.4664, 0.8087], ["O", 0.0063, 0.4069, 0.6585], ["O", 0.2826, 0.9049, 0.5548], ["N", 0.7825, 0.7752, 0.0066], ["O", 0.2447, 0.6724, 0.4789], ["Mg", 0.9441, 0.9946, 0.6714], ["O", 0.0446, 0.3552, 0.269], ["Si", 0.3271, 0.1515, 0.7568], ["O", 0.9791, 0.6062, 0.8472], ["O", 0.7677, 0.1986, 0.5012], ["Mg", 0.5051, 0.3178, 0.1164], ["Si", 0.4085, 0.7594, 0.0629], ["O", 0.3465, 0.1156, 0.4538], ["N", 0.4118, 0.6123, 0.0618], ["O", 0.356, 0.5289, 0.3295], ["Mg", 0.5595, 0.6432, 0.202], ["Mg", 0.605, 0.1141, 0.0153], ["Mg", 0.9358, 0.9606, 0.4098], ["Mg", 0.066, 0.2433, 0.6557], ["O", 0.3176, 0.7944, 0.174], ["Si", 0.7084, 0.4544, 0.1833], ["O", 0.3954, 0.1752, 0.1831], ["O", 0.9351, 0.5808, 0.4006], ["O", 0.2747, 0.2037, 0.88], ["O", 0.4778, 0.2533, 0.357], ["O", 0.0814, 0.2384, 0.4801], ["Si", 0.3648, 0.6746, 0.5745], ["O", 0.4862, 0.9799, 0.3019], ["N", 0.3557, 0.8372, 0.9361], ["Si", 0.1317, 0.3281, 0.3838], ["Mg", 0.481, 0.4144, 0.6536], ["O", 0.5786, 0.3404, 0.5324], ["Mg", 0.7787, 0.5122, 0.4334], ["Mg", 0.4071, 0.3388, 0.8735], ["Si", 0.2039, 0.8833, 0.9555], ["O", 0.3601, 0.7204, 0.7063], ["O", 0.971, 0.1419, 0.7809], ["O", 0.6987, 0.9724, 0.0945], ["O", 0.455, 0.0308, 0.0231], ["Mg", 0.043, 0.5504, 0.5463], ["O", 0.623, 0.7521, 0.3326], ["O", 0.9995, 0.8027, 0.4192], ["O", 0.6523, 0.2121, 0.1555], ["N", 0.4189, 0.0302, 0.7783], ["N", 0.745, 0.0446, 0.3371], ["O", 0.7903, 0.405, 0.581], ["Si", 0.344, 0.1826, 0.3211], ["O", 0.0504, 0.9843, 0.5408], ["N", 0.1016, 0.7836, 0.9894], ["O", 0.8793, 0.5918, 0.6477], ["Mg", 0.1062, 0.0955, 0.915], ["Mg", 0.6644, 0.341, 0.8677], ["O", 0.4659, 0.7448, 0.4976], ["O", 0.1747, 0.9535, 0.8304], ["Mg", 0.608, 0.0768, 0.7286], ["O", 0.7281, 0.5982, 0.1769], ["O", 0.5656, 0.4547, 0.2093], ["N", 0.5475, 0.7973, 0.1005], ["O", 0.7678, 0.3991, 0.3051], ["Si", 0.8293, 0.6865, 0.1163], ["Mg", 0.0412, 0.5111, 0.1778], ["Mg", 0.6316, 0.9019, 0.2562], ["O", 0.5333, 0.2591, 0.9536], ["Si", 0.9637, 0.6808, 0.7259], ["Mg", 0.1978, 0.0633, 0.5218], ["Mg", 0.3056, 0.8895, 0.7239], ["Mg", 0.8038, 0.2251, 0.3222], ["O", 0.9336, 0.0103, 0.9614], ["O", 0.7813, 0.0159, 0.776], ["N", 0.1174, 0.1867, 0.0982], ["Si", 0.9743, 0.7012, 0.3326], ["Mg", 0.2902, 0.2122, 0.0505], ["O", 0.6734, 0.2423, 0.7166], ["N", 0.7691, 0.1847, 0.9458], ["Mg", 0.7508, 0.8551, 0.6651], ["N", 0.7477, 0.4001, 0.0538], ["N", 0.584, 0.0464, 0.5508], ["Si", 0.1366, 0.0576, 0.1724], ["Si", 0.45, 0.9557, 0.907], ["O", 0.8145, 0.4245, 0.8126], ["Mg", 0.4752, 0.1946, 0.5307], ["Si", 0.8749, 0.4525, 0.6898], ["O", 0.4113, 0.2553, 0.6964], ["O", 0.9322, 0.5993, 0.0782], ["Si", 0.717, 0.0522, 0.4841], ["Si", 0.2859, 0.533, 0.4521], ["O", 0.0207, 0.9809, 0.2236], ["O", 0.0085, 0.3921, 0.0482], ["Mg", 0.5141, 0.4274, 0.3784], ["Si", 0.658, 0.8566, 0.0196], ["Si", 0.6033, 0.7011, 0.4647], ["O", 0.5921, 0.9091, 0.8925], ["N", 0.8857, 0.2103, 0.1645], ["O", 0.0953, 0.6734, 0.2588], ["O", 0.23, 0.0694, 0.2832], ["O", 0.6845, 0.7435, 0.5685], ["N", 0.3741, 0.5241, 0.5696]]}, "run_times": ["r²SCAN and HSE06 on the channel's crystal in our DFT code (4 atoms): 11 s on 16 vCPUs (Intel Xeon).", "melt, quench and vibrations of the glass with PET-MAD, 6 runs (125 atoms): 2,626 to 3,524 s each on 4 vCPUs (AMD EPYC).", "r²SCAN relaxation of the glass in our DFT code, 6 runs (125 atoms): 134 to 455 s each on 16 vCPUs (AMD EPYC, Intel Xeon).", "levels of the glass in our DFT code, once with HSE06 and twice with dielectric-dependent PBE0, 6 runs (125 atoms): 234 to 472 s each on 16 vCPUs (AMD EPYC, Intel Xeon).", "melt and quench of the insulator on the channel with PET-MAD, 10 runs (312 atoms): 884 to 1,759 s each on 16 vCPUs (AMD EPYC, Intel Xeon).", "r²SCAN relaxation of the stack in our DFT code, 10 runs (402 atoms): 502 to 1,183 s each on 16 vCPUs (AMD EPYC, Intel Xeon)."]}